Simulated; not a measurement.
{"formula": "K2(HF)4(HF2)F", "space_group": "P2_1/c", "property": "Bader charges", "method": {"name": "r²SCAN, with Bader's analysis of the density", "program": "our DFT code", "known_error": "In our tests on over 100 crystals, our DFT code's and VASP's mean charges of an element differed by 0.01 e in the median, and by about 0.3 e at most, in perchlorates, where our DFT code's match a calculation with all the electrons."}, "notes": ["A Bader charge is not an oxidation state: in a salt it's usually smaller, and in an alloy it also counts how the atoms share the space.", "Our own script averages the atoms' charges, and gives any maximum of the density on a bond between two like atoms of a non-metal or metalloid to those atoms.", "The remaining notes are on the crystal's structure and ground state.", "The gap of a halide in r²SCAN is typically 25 to 35% too narrow, by our tests."], "structure": {"cell": {"a": 9.928, "b": 8.264, "c": 8.253, "beta": 101.79}, "sites": [["K", "4e", -0.0029, 0.2493, -0.001], ["K", "4e", 0.4625, 0.734, 0.3653], ["H", "4e", 0.1514, 0.4949, 0.7892], ["H", "4e", 0.1588, 0.5295, 0.2887], ["H", "4e", 0.2879, 0.5174, 0.0246], ["H", "4e", 0.2691, 0.1991, 0.8171], ["H", "4e", 0.2848, 0.5212, 0.62], ["F", "4e", 0.1501, 0.0049, 0.4247], ["F", "4e", 0.1435, 0.1266, 0.7844], ["F", "4e", 0.1506, 0.0048, 0.1492], ["F", "4e", 0.1674, 0.6531, 0.2913], ["F", "4e", 0.3605, 0.2538, 0.8416], ["F", "4e", 0.378, 0.5469, 0.6056], ["F", "4e", 0.3798, 0.5422, 0.0858]], "relaxed_in": "r²SCAN", "starting_structure": "a measured one from the Crystallography Open Database"}, "values": {"mean_charges_e": {"K": 0.92, "H": 0.74, "F": -0.79}, "mean_basin_volumes_Å3": {"K": 19.1, "H": 0.9, "F": 17.3}}, "ground_state": {"method": "r²SCAN", "program": "our DFT code", "energy_above_hull_meV_per_atom": 0, "magnetic_order": "none"}, "run_times": {"this_property": ["Our DFT code, r²SCAN single point with Bader charges (56 atoms, 60 k-points): 14 s on 16 vCPUs (AMD EPYC)."]}}